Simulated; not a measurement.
{"formula": "FeCoPd2", "space_group": "Cm", "property": "relaxed structure and formation energy", "method": {"name": "r²SCAN", "program": "dft", "known_error": "On magnetic metals in our tests, it missed measured formation enthalpies by 0.08 eV per atom and volumes by 2% on average. Its competing phases and elements may have used any of our builds. Put on one zero, their energies agreed within 0.13 meV per atom in nine of ten, but about one magnetic run in fifty ended in another state."}, "notes": ["A learned potential took the relaxation's first steps, and DFT finished it. No distortion of lower symmetry was looked for, except any that an order of spins or orbitals brings, so the crystal may be unstable against one.", "The hull is built from a list of measured and predicted phases of these elements, in the same method. Most of those were relaxed by a learned potential and then loosely by DFT, which in a few left the potential's cell as it was.", "In our tests the cohesive energies of 22 transition metals missed by 0.4 eV per atom on average, and a compound carries its elements' errors in proportion.", "The states at the Fermi level are averaged over about 0.1 eV.", "A label such as Pd1 counts that element's sites, in the structure's order.", "Our list of phases has no other structure of this formula, so none was compared.", "r²SCAN puts the magnetic metals Cr, Fe and Co too low in energy beside many of their compounds, so one that has been made can seem unstable, most of all where that element is among its competing phases. In our tests, the formation energies of CoSb, Co₂P, Zr₂Co, HfCo₂, FeGe, FeSi and Cr₃Si lay about 0.1 to 0.2 eV per atom above measured ones, but those of Pt's alloys with Cr or Fe (CrPt₃, FePt, FePt₃ and Fe₃Pt) lay about as far below.", "r²SCAN can give a metal moments that are too large, or that the real one lacks, and can choose the wrong order."], "structure": {"cell": {"a": 9.109, "b": 2.761, "c": 4.5, "beta": 108.5}, "sites": [["Fe", "2a", 0, 0, 0], ["Co", "2a", 0.2876, 0, 0.7162], ["Pd", "2a", 0.532, 0, 0.523], ["Pd", "2a", 0.7549, 0, 0.1961]], "relaxed_in": "r²SCAN", "before_relaxation": {"source": "a calculated one from the Alexandria database", "space_group": "Cm", "cell": {"a": 9.123, "b": 2.772, "c": 4.542, "beta": 107.73}, "sites": [["Fe", "2a", 0, 0, 0], ["Co", "2a", 0.2887, 0, 0.7227], ["Pd", "2a", 0.5324, 0, 0.5227], ["Pd", "2a", 0.7571, 0, 0.2022]]}}, "values": {"formation_energy_eV_per_atom": -0.067, "energy_above_hull_meV_per_atom": 81, "cohesive_energy_eV_per_atom": 4.46, "band_gap_eV": 0.0, "states_at_fermi_level_per_eV_per_atom": 0.5, "unenhanced_sommerfeld_coefficient_mJ_per_K2_per_mol_of_atoms": 1.17, "density_g_per_cm3": 10.14, "volume_Å3_per_atom": 13.41, "magnetic_order": "ferromagnetic", "kind_of_order_is_decided_in_this_method": true, "net_moment_μB_per_formula_unit": 5.8, "dimensions_of_bonding": 3, "is_polar": true, "nearest_neighbours_Å": {"Fe–Co": 2.39, "Fe–Pd": 2.6, "Co–Pd": 2.61}, "neighbours": {"Fe": "2 Co at 2.39 Å, 7 Pd at 2.60 to 2.66 Å and 2 Fe at 2.76 Å", "Co": "2 Fe at 2.39 Å, 7 Pd at 2.61 to 2.66 Å and 2 Co at 2.76 Å", "Pd1": "3 Co (2 at 2.61 and 1 at 2.63 Å), 4 Fe (2 at 2.64 and 2 at 2.66 Å) and 6 Pd at 2.76 to 3.07 Å", "Pd2": "3 Fe (2 at 2.60 and 1 at 2.65 Å), 4 Co (2 at 2.65 and 2 at 2.66 Å) and 6 Pd at 2.76 to 3.07 Å"}, "lowest_mixture_of_other_formulas": [{"formula": "Fe2Pd7", "space_group": "Fmmm", "share_of_atoms": 0.643, "formation_energy_eV_per_atom": -0.157, "structure_is_by_analogy": true}, {"formula": "Fe3Co4", "space_group": "I4/mmm", "share_of_atoms": 0.25, "formation_energy_eV_per_atom": -0.189, "structure_is_from": "Alexandria"}, {"formula": "Co", "share_of_atoms": 0.107}], "energy_above_that_mixture_meV_per_atom": 81}, "notes_on_the_results": {"notes": ["The formation energy is relative to ferromagnetic bcc Fe, ferromagnetic fcc Co (lower in r²SCAN than its usual form) and fcc Pd (ferromagnetic in r²SCAN, unlike the real metal; the moments lower that metal by about 10 meV per Pd atom)."]}, "run_times": {"relaxation_and_ground_state": ["The learned potential PET-OMat, first guess at the structure, which DFT may not use (4 atoms): 7 s on 4 vCPUs (AMD EPYC).", "r²SCAN single point, 8 runs (4 atoms): from 16 s (160 k-points, spin-polarised) to 52 s (972 k-points, spin-polarised, light settings) on 4 vCPUs (Intel Xeon), summing to 4.7 min.", "r²SCAN single point, 12 runs (spin-polarised): from 7 s (8 atoms, 480 k-points, light settings) to 49 s (16 atoms, 240 k-points, light settings) on 16 vCPUs, summing to 5.4 min.", "r²SCAN relaxation, 5 runs (spin-polarised): from 24 s (4 atoms, 800 k-points, 6 steps) to 2.0 min (16 atoms, 192 k-points, 7 steps) on 16 vCPUs (Intel Xeon), summing to 5.6 min.", "r²SCAN single point with band energies, 2 runs (4 atoms, 4,500 k-points, spin-polarised): 40 s (bands at 595 k-points) and 43 s (bands at 596 k-points) on 16 vCPUs (Intel Xeon).", "Together these used 3.6 vCPU-hours."]}}